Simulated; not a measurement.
{"formula": "Cd3(TeO3)2Cl2", "space_group": "C2/m", "property": "relaxed structure and formation energy", "method": {"name": "r²SCAN+rVV10", "program": "our DFT code", "known_error": "On layered crystals in our tests, it missed measured formation enthalpies by 0.08 eV per atom and volumes by 1.9% on average. Its competing phases and elements may have used any of our builds. Put on one zero, their energies agreed within 0.13 meV per atom in nine of ten, but about one magnetic run in fifty ended in another state."}, "notes": ["The values with spin–orbit coupling rest on a further run, with no atom moved. All the others leave it out. In our tests on six compounds, our DFT code and VASP differed by 0.01 eV per atom on average in the coupling's effect on the formation energy.", "The hull is built from a list of measured and predicted phases of these elements, in the same method. Most of those were relaxed by a learned potential and then loosely by DFT, which in a few left the potential's cell as it was.", "A label such as Cd1 counts that element's sites, in the structure's order.", "Our list of phases has no other structure of this formula, so none was compared.", "The gap in r²SCAN+rVV10 is typically 20 to 30% too narrow, by our tests."], "caution": "Some of these results are doubtful; see the notes after them.", "values": {"formation_energy_eV_per_atom": -1.27, "energy_above_hull_meV_per_atom": 52, "cohesive_energy_eV_per_atom": 3.48, "band_gap_eV": 3.11, "gap_is_direct": false, "least_direct_gap_eV": 3.17, "density_g_per_cm3": 5.25, "volume_Å3_per_atom": 18.46, "magnetic_order": "none", "formation_energy_with_spin_orbit_eV_per_atom": -1.26, "band_gap_with_spin_orbit_eV": 3.1, "least_direct_gap_with_spin_orbit_eV": 3.16, "dimensions_of_bonding": 3, "is_polar": false, "nearest_neighbours_Å": {"Te–O": 1.85, "Cd–O": 2.22, "Cd–Cl": 2.63}, "neighbours": {"Cd1": "4 O at 2.23 Å and 2 Cl at 3.17 Å [CdO₄Cl₂ octahedron, uneven bonds, angles 71 to 109°]", "Cd2": "4 O (2 at 2.22, 1 at 2.26 and 1 at 2.31 Å) and 2 Cl at 2.63 and 2.84 Å", "Te": "3 O (1 at 1.85 and 2 at 1.88 Å) [TeO₃ trigonal pyramid]", "Cl": "3 Cd (1 at 2.63, 1 at 2.84 and 1 at 3.17 Å)", "O1": "1 Te at 1.85 Å and 2 Cd at 2.26 and 2.31 Å", "O2": "1 Te at 1.88 Å and 2 Cd at 2.22 and 2.23 Å"}, "shortest_distances_of_other_pairs_Å": {"Cd–Te": 3.19, "Cd–Cd": 3.67}, "lowest_mixture_of_other_formulas": [{"formula": "CdTeO3", "space_group": "P2_1/c", "share_of_atoms": 0.769, "formation_energy_eV_per_atom": -1.29, "structure_is_from": "the Materials Project"}, {"formula": "CdCl2", "space_group": "R-3m", "share_of_atoms": 0.231, "formation_energy_eV_per_atom": -1.429, "structure_is_from": "the Materials Project"}], "energy_above_that_mixture_meV_per_atom": 52}, "structure": {"cell": {"a": 10.183, "b": 6.916, "c": 7.638, "beta": 116.83}, "sites": [["Cd", "2a", 0, 0, 0], ["Cd", "4i", 0.4677, 0, 0.2176], ["Te", "4i", 0.1522, 0, 0.7151], ["Cl", "4i", 0.2983, 0, 0.3947], ["O", "4i", 0.3525, 0, 0.8794], ["O", "8j", 0.0825, 0.1866, 0.8322]], "relaxed_in": "r²SCAN+rVV10", "before_relaxation": {"source": "a calculated one, made by putting other elements into a structure from the Materials Project or the Crystallography Open Database and relaxing it with the learned potential PET-OMat", "space_group": "C2/m", "cell": {"a": 10.023, "b": 7.172, "c": 8.625, "beta": 106.32}, "sites": [["Cd", "2a", 0, 0, 0], ["Cd", "4i", 0.4044, 0, 0.1471], ["Te", "4i", 0.1825, 0, 0.7426], ["Cl", "4i", 0.2244, 0, 0.3033], ["O", "4i", 0.3693, 0, 0.8723], ["O", "8j", 0.1055, 0.1834, 0.8509]]}}, "notes_on_the_results": {"notes": ["DFT reaches this structure both by itself and after a learned potential has taken the relaxation's first steps. No distortion of lower symmetry was looked for, except any that an order of spins or orbitals brings, so the crystal may be unstable against one.", "The crystal's relaxation moved far from the starting structure.", "Through its 2 Cl and 4 O, Cd1 shares edges with 2 Te, and corners with 8 Cd (Cd–O/Cl–Cd 95 to 170°). Through its 2 Cl and 4 O, Cd2 shares edges with 2 Cd, and corners with 4 Cd (Cd–O/Cl–Cd 95 to 170°) and 4 Te. Through its 3 O, Te shares an edge with 1 Cd, and corners with 4 Cd.", "The crystal's strongest bonds, judged by their lengths, formed layers before its relaxation, and now form a three-dimensional network. A bond that joins them, Cd–Cl, has shortened from 5.14 to 2.84 Å.", "The formation energy is relative to hcp Cd, trigonal Te, Cl₂ molecules and O₂ molecules.", "No moments survive from a start with parallel spins.", "The band gap is indirect, from a point near k = (0, 0.44, 0) to a point near k = (0.17, 0, −0.19). The least direct gap lies at a point near k = (0, 0.36, 0). Here k is in the reciprocal axes of the conventional cell."]}, "run_times": {"relaxation_and_ground_state": ["The learned potential PET-MAD, first guess at the structure, which DFT may not use (13 atoms): 20 s on 4 vCPUs (Intel Xeon).", "Our DFT code, r²SCAN+rVV10 single point, 4 runs (13 atoms): from 13 s (45 k-points, spin-polarised) to 22 s (30 k-points, spin-polarised) on 4 vCPUs (Intel Xeon), summing to 73 s.", "Our DFT code, r²SCAN+rVV10 relaxation, 3 runs (13 atoms): from 9 s (30 k-points, 2 steps) to 29 s (45 k-points, 6 steps) on 4 vCPUs, summing to 55 s.", "Our DFT code, r²SCAN+rVV10 single point with band energies, 4 runs (13 atoms, 45 k-points): from 6 s (bands at 10 k-points) to 18 s (bands at 16 k-points) on 4 vCPUs, summing to 50 s.", "Our DFT code, r²SCAN+rVV10+SOC single point with band energies (13 atoms, 30 k-points, bands at 14 k-points): 19 s on 4 vCPUs (AMD EPYC 9R45).", "Together these used 14 vCPU-minutes."]}}